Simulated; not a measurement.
{"step": "CuCl* → Cu* + Cl*", "face": "θ-CuAl₂(001)", "about": "Part of a network of reactions for the thermal atomic layer deposition of CuAl2 on itself. The slab was cut from the crystal at rev-vdW-DF2's lattice (a = 6.044, c = 4.870 Å), and is 7.1 Å thick, with its lowest 55% of atoms held and Al outermost. In rev-vdW-DF2 it had the lowest surface energy of 29 endings of 9 low-index faces that aren't polar, each in its smallest cell, at chemical potentials midway between those of the film's equilibria with its two neighbouring solids. In rev-vdW-DF2's tests of this slab with Cl, CO and an adatom, a finer k-mesh than the energies' moved an energy of adsorption by up to 0.07 eV (5.8%), a wider cell (where the site was the same) by 0.02 eV (1.8%), and more held layers by 0.10 eV (8.0%), where the percentages are of those energies' mean size. The film is taken to be this form of the crystal, though it may grow in another, or be amorphous.", "method": "Plane-wave PAW DFT in our DFT code. rev-vdW-DF2 made the structures and vibrations, from starts that learned potentials proposed, and r²SCAN+rVV10, optB88-vdW and RPBE are single points on those structures. optB88-vdW is close kin to rev-vdW-DF2, so their agreement shows little, and RPBE has no dispersion, so it binds large fragments too weakly. A star marks what is adsorbed. Each fragment is alone in its cell on a clean face, where a film that grows is crowded and rough. Energies are electronic, with no zero-point energy unless they say so. The slab is Al64Cu24, with its lowest 48 atoms held, in a cell of 1.46 nm² by 22.5 Å, with a dipole correction. Its k-mesh is 3×3 for structures and 3×3 for energies, which are extrapolated from a Gaussian smearing of 0.2 eV. Each energy had a search for lower electronic states. rev-vdW-DF2's also tested for a magnet, and the other methods have spin only where it found one. Wavenumbers are with the slab held still, so by the reduced mass the stretch of a bond to one of its atoms is too low, by up to about half where that atom is much the lighter. Reactants and products are each at their lowest found, and apart, from runs that aren't among those timed here. For a metal complex that any cycle doses, a whole silane, H2, O2, O3 and N2O, that is only among the forms in which it lands from the gas. Free molecules and solids were relaxed in rev-vdW-DF2 too, in cells and meshes of their own, and each method has one cutoff for them and the slab. Atoms count as bonded within 1.22 times the sum of their covalent radii plus 0.1 Å, and hollows of different stacking aren't told apart.", "search": "The learned potential PET-MAD began 18 scans and 40 guesses with the bonds half made, and refined the lowest, which it also tried at 24 other places. Another learned potential climbed from 32 copies of the lowest tops. DFT tried 4 of the lowest paths, and a lower one may exist. Moves between sites and conformers are taken to be faster than the step. One calculator jumped between all these structures, which is the likely cause of any warning on its trajectory's energy.", "known_errors": ["Against 15 barriers of small molecules on Ru, Rh, Ir and NiAl, derived from measurements (three are those of functionals that match molecular beams, one of them RPBE), the mean absolute error was 0.41 eV (46% of the mean size) in rev-vdW-DF2, 0.50 (55%) in r²SCAN+rVV10, 0.35 (39%) in optB88-vdW and 0.16 (18%) in RPBE. On average rev-vdW-DF2 put the 7 from the gas 0.56 eV (77%) too low, the 5 splittings on the surface 0.29 eV (31%) too low and the 3 recombinations 0.28 eV (22%) too high. In rev-vdW-DF2, 29 differences between them of over 0.2 eV (0.87 on average) were 58% off, and 86% had the right sign. So rev-vdW-DF2 missed our pass mark (0.2 eV and 25%, with differences under 50% off and 85% right in sign). RPBE met it. Trends between faces are barely tested. No measured case had a halogen, a precursor or a large ligand, or was on Mo or a silicide.", "In all 26 whole reactions that were checked against tabulated enthalpies (of metal halides, carbonyls and RuO₄), all four methods put the way from the gaseous precursor to the film too far uphill, by a mean 1.6 to 1.9 eV a molecule (47% to 57% of the mean size). Their spread doesn't show this error, and how it's shared among the steps is unknown.", "A random 162 steps were searched again on PET-MAD alone, about three times as hard and from another seed. In rev-vdW-DF2 its top was over 0.1 eV lower (about 14% of a typical barrier) in 24, and that much higher in 11. Only 10 of the lower ones were converged saddles that lead to the products, and those were at most 0.5 eV lower.", "As a test of the program alone, VASP made r²SCAN+rVV10 single points on the same structures for 1099 steps of smaller fragments without spin. Its barriers differed from our DFT code's by a mean 0.004 eV (0.6% of their mean size), and by at most 0.03."], "outcome": "On the lowest proposed path DFT found no saddle, and its start relaxed straight to the products. The top is no stationary point: DFT relaxed it with its reacting coordinates held where PET-MAD's path was highest, and with springs on any other bond within the adsorbate that was about to part.", "top_above_the_free_molecule_eV": {"rev-vdW-DF2": -3.13, "r²SCAN+rVV10": -3.64, "optB88-vdW": -3.18, "RPBE": -2.45, "range": "1.19 eV, 38% of their mean size (0.51 eV without RPBE)", "signs": "agree"}, "reaction_energy_eV": {"rev-vdW-DF2": 0.01, "r²SCAN+rVV10": -0.06, "optB88-vdW": -0.05, "RPBE": 0.04, "range": "0.10 eV, of values near zero (0.07 eV without RPBE)", "signs": "differ, but only by RPBE's"}, "in_rev-vdW-DF2": {"apart": {"CuCl*": "Cu to 4 Al and 1 Cu; Cl to 1 Al", "Cu*": "Cu to 4 Al and 2 Cu", "Cl*": "Cl to 1 Al"}, "along_the_path": {"top": {"eV_against_the_top_on_the_structures_mesh": 0.0, "parting_Cu1–Cl2_Å": 2.86, "bonded": "Cu to 4 Al and 2 Cu; Cl to 1 Al"}, "after": {"eV_against_the_top_on_the_structures_mesh": -0.36, "parting_Cu1–Cl2_Å": 3.88, "bonded": "Cu to 6 Al and 2 Cu; Cl to 1 Al"}}, "at_the_top": {"bonds_to_the_slab_Å": {"Cu1–Al(s)": [2.39, 2.42, 2.45, 2.46], "Cu1–Cu(s)": [2.54, 2.54], "Cl2–Al(s)": [2.19]}, "bader_charge_e": -1.72, "bader_charges_e": {"Cu1": -0.93, "Cl2": -0.79}, "work_function_eV": {"clean": 4.06, "with_it": 4.34}, "d_band_centre_of_the_bonded_atoms_when_clean_eV": -3.8, "largest_move_of_a_slab_atom_Å": 0.94, "wavenumbers_cm-1": "25 50 96 168 189 279", "structure_Å": "Cu1 0.00 0.00 0.06; Cl2 1.56 0.17 2.44; Al(s) -0.21 0.23 -2.38; Cu(s) -2.25 -0.69 -0.90; Cu(s) 0.74 2.23 -0.90; Al(s) -1.69 1.74 -0.01; Al(s) -0.62 -2.28 0.43; Al(s) 2.32 0.71 0.46"}}, "notes": ["Another path has a saddle in rev-vdW-DF2, at +0.17 eV from this top."], "doubts": ["Some of these results are doubtful; see the notes after them."], "notes_on_the_results": {"doubts": ["Cu* moves distant atoms of the slab by up to 0.63 Å, so its energy may include a change of the face itself.", "The top moves distant atoms of the slab by up to 0.53 Å, so its energy may include a change of the face itself."]}, "run_times": ["a search for a fragment's poses with the learned potential PET-MAD (90 atoms): 260 s on 16 vCPUs (AMD EPYC).", "a search for a step's saddles with the learned potential PET-MAD (90 atoms): 930 s on 16 vCPUs (AMD EPYC).", "rev-vdW-DF2 search for a saddle and its ends in our DFT code, with the learned potential PET-MAD choosing the steps, 2 runs (90 atoms): 996 to 1,466 s each on 16 vCPUs (AMD EPYC).", "rev-vdW-DF2 relaxation of a slab in our DFT code (88 atoms): 45 s on 16 vCPUs (AMD EPYC).", "rev-vdW-DF2 single point on a slab in our DFT code, with a search for lower electronic states, 3 runs (88 to 90 atoms): 23 to 239 s each on 16 vCPUs (AMD EPYC).", "r²SCAN+rVV10 single point on a slab in our DFT code, with a search for lower electronic states, 2 runs (88 to 90 atoms): 96 to 162 s each on 16 vCPUs (AMD EPYC).", "optB88-vdW single point on a slab in our DFT code, with a search for lower electronic states, 2 runs (88 to 90 atoms): 29 to 64 s each on 16 vCPUs (AMD EPYC).", "RPBE single point on a slab in our DFT code, with a search for lower electronic states, 2 runs (88 to 90 atoms): 28 to 41 s each on 16 vCPUs (AMD EPYC).", "searches for saddles and their ends with a learned potential, and not DFT (90 atoms): 19 s on one shared H100.", "rev-vdW-DF2 force constants of an adsorbate by finite differences in our DFT code (90 atoms): 382 s on 16 vCPUs (AMD EPYC)."]}